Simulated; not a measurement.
{"formula": "Hf4GaGe", "space_group": "I422", "property": "plasma frequency and Fermi velocity", "method": {"name": "r²SCAN", "program": "The DFT code and BoltzTraP2 26.3.1", "known_error": "In our tests on 28 metals, its plasma frequencies missed the measured ones by 13% in the median and were mostly too high, most of all in the magnets Fe and FeSn, at 1.7 and 2.6 times the measured."}, "notes": ["BoltzTraP2 interpolated the bands from 1183 irreducible k-points. The sums over the Fermi surface are at 300 K, without spin–orbit coupling. The plasma frequency is Drude's, unscreened. All electrons are taken to have one mean free path λ, which isn't calculated. Correlations that make electrons heavier are left out."], "values": {"plasma_frequency_eV": 3.5, "rms_fermi_velocity_1e5_m_per_s": 3.93, "resistivity_times_mean_free_path_1e-16_ohm_m2": 16.9, "lowest_plasma_frequency_eV": 3.04, "highest_plasma_frequency_eV": 4.27, "resistivity_times_mean_free_path_along_best_axis_1e-16_ohm_m2": 11.2, "resistivity_times_mean_free_path_along_worst_axis_1e-16_ohm_m2": 22.7}, "structure": {"cell": {"a": 6.647, "c": 5.266}, "sites": [["Hf", "8j", 0.1544, 0.6544, 0.25], ["Ga", "2a", 0, 0, 0], ["Ge", "2b", 0, 0, 0.5]], "relaxed_in": "r²SCAN", "starting_structure": "a calculated one from the Open Quantum Materials Database"}, "ground_state": {"method": "r²SCAN", "program": "dft", "energy_above_hull_meV_per_atom": 0, "magnetic_order": "none"}, "notes_on_the_results": {"notes": ["The plasma frequency is 3.04 eV in the ab plane and 4.27 along c, with a root mean square of 3.50. On their own k-mesh, these sums have 0.59 states per eV and atom at the Fermi level.", "The resistivity times λ is 22.7 × 10⁻¹⁶ Ω m² in the ab plane and 11.2 along c, with a harmonic mean of 16.9."]}, "run_times": {"this_property": ["r²SCAN single point with band energies, 2 runs (6 atoms, 360 k-points): 20 s (bands at 75 k-points) and 33 s (bands at 196 k-points) on 4 vCPUs (AMD EPYC).", "r²SCAN single point with band energies, 5 runs (6 atoms, 360 k-points): from 16 s (bands at 320 k-points) to 34 s (bands at 1,183 k-points) on 16 vCPUs (AMD EPYC), summing to 1.8 min.", "BoltzTraP2, band interpolation and Boltzmann transport, 4 runs (6 atoms, 5 bands): from 6 s (75 irreducible k-points) to 11 s (1,183 irreducible k-points) on 4 vCPUs (AMD EPYC), summing to 31 s.", "Together these used 34 vCPU-minutes."]}}